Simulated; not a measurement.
{"formula": "HfMn2Si2", "space_group": "I4/mmm", "property": "orbital make-up of the electronic states", "method": {"name": "r²SCAN, with Löwdin's projections of the states", "program": "our DFT code", "known_error": "In our tests on 61 crystals, our DFT code and VASP agreed within 0.05 eV on a centre and 1 point on a share nine times in ten, but another choice of orbitals often changes a share by 10 to 60% of itself, and typically moves a centre by 0.1 eV, or by 0.3 for an early metal's d and 0.7 for a metal's p."}, "notes": ["Our DFT code projects the states on free atoms' orbitals, made orthogonal by Löwdin's method, and our own script averages over energy, so counts and shares are approximate.", "A shell's centre is the mean energy of the middle 80% of its filled states, over all its element's atoms, and its marks are the means around their 10% and 90% points. Its count includes its share of the bonds, so a formally empty shell has one too.", "Energies are from the Fermi level, and states are counted down to −12 eV, or −17 for Hf 5d and Si 3p. A shell may have gaps between its marks, so its centre is a mean and needn't be a level. Weight in a distant band can pull a mark far out, and the centre too.", "Densities of states are of both spins, and are converged to about 5%, except beside narrow peaks and in dips. Those at the Fermi level are averaged over about 0.1 eV, so beside a steep edge they take in its tail.", "The rest of the states lies in shells that aren't named, such as most elements' outer s, or in no orbital, as between the atoms. Most metals' empty p shells aren't projected on, so their neighbours' counts and shares take in part of that weight.", "These states are calculated without spin–orbit coupling, which would split Hf 5d.", "The remaining notes are on the crystal's structure and ground state.", "r²SCAN can give a metal moments that are too large, or that the real one lacks, and can choose the wrong order."], "values": {"filled_shells": {"Hf 5d": {"electrons_per_atom": 3.2, "centre_eV": -2.85, "lower_mark_eV": -7.7, "upper_mark_eV": -0.6}, "Mn 3d": {"electrons_per_atom": 5.9, "centre_eV": -2.21, "lower_mark_eV": -4.4, "upper_mark_eV": -0.7}, "Si 3p": {"electrons_per_atom": 3.1, "centre_eV": -4.0, "lower_mark_eV": -7.2, "upper_mark_eV": -1.6}}, "states_at_the_fermi_level_per_eV_per_atom": 0.38, "mean_states_per_eV_per_atom_in_ranges_from_the_fermi_level": {"−1.5 to 0 eV": 0.76, "−0.3 to 0 eV": 0.44, "0 to 0.3 eV": 0.31, "0 to 1.5 eV": 0.5}, "shares_at_the_fermi_level_percent": {"Mn 3d": 59, "Hf 5d": 22, "Si 3p": 10, "the rest": 9}, "states_at_the_fermi_level_per_eV_per_atom_of_its_element": {"Hf 5d": 0.42, "Mn 3d": 0.57, "Si 3p": 0.094}}, "structure": {"cell": {"a": 3.701, "c": 10.368}, "sites": [["Hf", "2a", 0, 0, 0], ["Mn", "4d", 0, 0.5, 0.25], ["Si", "4e", 0, 0, 0.3888]], "relaxed_in": "r²SCAN", "starting_structure": "a calculated one from the Open Quantum Materials Database"}, "ground_state": {"method": "r²SCAN", "program": "our DFT code", "energy_above_hull_meV_per_atom": 18, "magnetic_order": "ferromagnetic"}, "notes_on_the_results": {"notes": ["Within 1.5 eV of the Fermi level the density of states, per eV and atom and averaged over about 0.1 eV, is highest (1.30) at −1.30 eV. It stays above half of that from −2.03 to −0.68 eV, which reaches beyond those 1.5 eV. Within 1.5 eV of the Fermi level it is lowest (0.29) at +0.20 eV."]}, "run_times": {"this_property": ["Our DFT code, r²SCAN single point with density of states (5 atoms, 10×10×10 k-mesh, 19×19×19 k-mesh for the density of states, spin-polarised): 25 s on 16 vCPUs (AMD EPYC)."]}}